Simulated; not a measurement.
{"formula": "Na2CaLuF8", "space_group": "I-4m2", "property": "electric field gradients and quadrupole couplings", "method": {"name": "r²SCAN", "program": "dft", "known_error": "In our tests on 74 crystals, none a known magnet or with a U, 83 quadrupole couplings lay typically 10% from the measured ones, but small ones can be far off, and in four salts with nearly degenerate d orbitals Fe's Mössbauer splittings were mostly 1.6 to 3 times too large."}, "notes": ["The gradients are for atoms at rest. Vzz is the tensor's principal value of largest size. A coupling is the size of eQVzz/h, for the isotope's tabulated quadrupole moment Q (Stone, IAEA, INDC(NDS)-0833, 2021). A site's number counts its element's sites in the structure's order.", "Spin–orbit coupling is left out, which can move the gradients at and beside Lu. In our tests it moved some heavy elements' by next to nothing, and Bi's in Bi₂Se₃ by over half.", "The gradients are those of the magnetic state, whose order, uneven filling of the orbitals or slight distortion can give a site a gradient or an asymmetry that the structure's symmetry forbids. Where it makes a site's atoms differ, the largest is given. An NQR line leaves out the hyperfine field of that order, which would split it.", "The remaining notes are on the crystal's structure and ground state.", "Without a U, r²SCAN can turn an insulating oxide or halide with moments into a metal.", "r²SCAN can give a metal moments that are too large, or that the real one lacks, and can choose the wrong order."], "caution": "Some of these results are doubtful; see the notes after them.", "values": {"sites": {"Na1": {"Vzz_1e21_V_per_m2": -0.13, "asymmetry": 0.0, "Vzz_axis": "along c", "isotope": "23Na", "quadrupole_coupling_size_MHz": 0.323, "highest_NQR_line_MHz": 0.162}, "Na2": {"Vzz_1e21_V_per_m2": 0.31, "asymmetry": 0.0, "Vzz_axis": "along c", "isotope": "23Na", "quadrupole_coupling_size_MHz": 0.777, "highest_NQR_line_MHz": 0.389}, "Ca": {"Vzz_1e21_V_per_m2": -0.58, "asymmetry": 0.0, "isotope": "43Ca", "quadrupole_coupling_size_MHz": 0.572, "highest_NQR_line_MHz": 0.123}, "Lu": {"Vzz_1e21_V_per_m2": -1.0, "asymmetry": 0.0, "isotope": "175Lu", "quadrupole_coupling_size_MHz": 84.1, "highest_NQR_line_MHz": 18.0}, "F": {"Vzz_1e21_V_per_m2": 3.35, "asymmetry": 0.27}}}, "structure": {"cell": {"a": 5.37, "c": 10.707}, "sites": [["Na", "2a", 0, 0, 0], ["Na", "2c", 0, 0.5, 0.25], ["Ca", "2b", 0, 0, 0.5], ["Lu", "2d", 0, 0.5, 0.75], ["F", "16j", 0.2338, 0.2605, 0.6297]], "relaxed_in": "r²SCAN", "starting_structure": "a calculated one from the Alexandria database"}, "ground_state": {"method": "r²SCAN", "program": "dft", "energy_above_hull_meV_per_atom": 53, "magnetic_order": "ferromagnetic", "kind_of_order_is_decided_in_this_method": false}, "notes_on_the_results": {"notes": ["At Ca, Lu and F, a coarser mesh of k-points may change the gradient by up to a quarter, or by 0.04 × 10²¹ V/m² where it is small.", "The remaining notes are on the crystal's structure and ground state.", "The Lu ions lie on a symmetry axis and, by a rough count from the net moment, may have their d level partly filled. Uniform strains that split it led to no clearly lower state, but no run started from a Jahn–Teller distortion that alternates from ion to ion. So r²SCAN could have missed a gap that needs such a distortion, or an order of the orbitals or charges.", "The ground state's Fermi level lies about 0.3 eV below a gap of about 7.8 eV, with 1 hole between them for every 12 atoms."]}, "run_times": {"this_property": ["r²SCAN single point with electric field gradients, 2 runs (12 atoms, spin-polarised): 51 s (600 k-points) and 65 s (1,152 k-points) on 16 vCPUs (Intel Xeon)."]}}